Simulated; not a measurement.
{"material": "amorphous SiO₂/largely crystalline HfO₂ with an oxide layer of 75% Mg and 25% V", "family": "dipole layers between amorphous silica and largely crystalline hafnia", "design": {"dopant": "V", "codopant": "Mg", "share": 75}, "added_cations_1e14_per_cm2": {"Mg": 5.44, "V": 1.81}, "method": "Learned potentials made this structure. NEP89 quenched the two films, and PET-MAD relaxed them, and then, with every mass set to 25 u, melted the middle of the stack at 5000 K, held it at 3200 K for 4.5 ps, cooled it to 1400 K in 9 ps and then to 100 K, and relaxed it. r²SCAN at 500 eV (PAW, Γ point, dipole correction) then relaxed it for up to 12 steps, towards 0.12 eV/Å. Atoms tagged 0 stayed where the potentials put them, and those tagged 2 moved as one body. The undoped stacks' and crystalline oxides' values were calculated beforehand in the DFT code, with the same PAW files. A threshold shift is the vacuum step of a blank, which is the same stack with a layer of HfO₂, less this stack's.", "check_against_measurements": "This method missed its check: for six elements, differences between mean shifts were 0.32 V off, where 0.25 was allowed and predicting no change gives 0.44. That supports a large change's direction, and not its size. The other quantities are unchecked. No measured shift was compared for V.", "limits": "There is no silicon channel, gate metal or fixed charge, and the layer was put at the interface by hand. The potentials have no explicit long-range electrostatics. PET-MAD's energies favour large dipoles more than r²SCAN's do, so it probably exaggerates differences between layers. The slab's free faces can set its gap. The melt's height is fixed by an assumed volume for each oxide, which the added thickness mostly repeats.", "note": "This is one small glass. Its step scatters from glass to glass by 0.6 to 1.2 V, depending on the layer, so only the mean of many is a prediction. A state's shares are as the DFT code divides it among the atoms, and another division would give other shares.", "zero_of_the_shifts": "The blank only adds HfO₂ to HfO₂, which should shift nothing, yet its vacuum step lies 0.26 ± 0.05 V from that of the stack with no layer, for an unknown cause. So the zero of these shifts is unsure by about that much, and those from the blank were mostly more negative than the measured ones.", "threshold_shift_of_all_cells_V": {"mean": -0.298, "standard_error": 0.081, "cells": 127, "mean_from_the_stack_with_no_layer": -0.029}, "r2SCAN": {"vacuum_step_hafnia_less_silica_eV": -0.986, "slab_gap_eV": 1.861, "highest_filled_state_shares": {"O": 0.94, "Si": 0.01, "Hf": 0.04, "Mg": 0.01, "V": 0.0}, "lowest_empty_state_shares": {"O": 0.23, "Si": 0.0, "Hf": 0.03, "Mg": 0.0, "V": 0.74}, "threshold_shift_V": -0.402, "largest_force_left_eV_per_angstrom": 0.37, "dopants": {"Mg": {"effective_coordination_number": 4.04, "oxygen_bond_angstrom": 2.025, "share_of_its_oxygens_on_Si": 0.6, "share_of_its_oxygens_on_Hf": 0.55}, "V": {"effective_coordination_number": 4.4, "oxygen_bond_angstrom": 1.774, "share_of_its_oxygens_on_Si": 0.0, "share_of_its_oxygens_on_Hf": 0.89}}, "Si_O_Si_bridges": 41, "oxygens_on_one_Si": 14, "O_O_bonds": 0}, "structure_from_the_learned_potentials": {"cell_angstrom": [10.5, 10.5, 28.0], "elements": "O O O Si O O Si Si O O O O O O Si O O Si Si O O O Si O O Si Si Si Si O O O Si Si O O O O O O O O O Si O Si O O O O O O Si Si Si O Si O Si O Si O O Si O Si Si O O O O O O O Hf O O O Hf O O O Hf O O O O Hf Hf Hf O Hf Hf Hf O Hf Hf O Hf O Hf Hf O O O Hf Hf O O O O O Hf O O O Hf O O O Hf Hf O Hf O Hf Hf O O O O O O O O O Hf O O O O O O O O O Mg O O O O V V O O O Mg O Mg O Mg Mg Mg", "tags": "0010101110110011100001100000111101010111100011001100110001111111000011002121222112111212221121211121112122122111121222122221211111122211222212121111111111111111111", "positions_angstrom": [[1.993, 1.491, 8.666], [4.124, 2.274, 7.269], [2.777, 0.001, 13.807], [9.264, 4.665, 5.745], [9.053, 9.163, 10.057], [5.684, 2.677, 5.238], [4.912, 9.938, 9.31], [4.449, 2.316, 10.665], [7.961, 0.992, 10.009], [8.797, 4.752, 7.299], [5.469, 8.203, 12.276], [0.902, 5.819, 9.642], [2.145, 7.383, 7.729], [10.11, 0.345, 8.421], [6.009, 4.954, 10.348], [10.338, 8.303, 12.234], [3.496, 3.207, 9.63], [0.971, 0.713, 7.659], [4.201, 2.12, 5.663], [4.209, 0.537, 5.301], [8.827, 8.846, 5.754], [3.363, 1.735, 11.77], [8.661, 10.365, 9.06], [0.707, 1.694, 6.376], [6.186, 9.282, 5.734], [2.077, 8.446, 6.496], [9.853, 7.606, 6.064], [4.667, 9.713, 6.122], [3.117, 1.565, 13.454], [5.888, 10.172, 14.019], [7.306, 5.066, 11.3], [6.523, 4.612, 8.827], [0.854, 7.152, 8.694], [8.596, 4.087, 11.157], [7.365, 2.613, 7.368], [5.338, 3.623, 11.029], [4.688, 10.034, 7.71], [4.896, 0.99, 9.814], [9.704, 5.157, 11.636], [0.923, 8.352, 9.78], [1.963, 2.552, 13.863], [10.065, 7.369, 7.691], [2.804, 2.816, 5.09], [7.881, 3.848, 8.286], [6.248, 1.445, 12.051], [7.864, 1.208, 11.636], [1.689, 9.894, 7.101], [1.978, 3.761, 7.367], [1.349, 5.939, 12.522], [5.214, 6.38, 10.34], [3.549, 8.567, 5.821], [7.71, 10.076, 7.758], [5.978, 1.238, 13.673], [0.793, 5.162, 11.162], [2.926, 2.761, 8.236], [8.186, 3.61, 5.072], [1.425, 3.113, 5.982], [6.196, 8.986, 9.787], [0.012, 9.179, 10.859], [0.587, 0.134, 11.149], [5.2, 7.984, 10.709], [8.573, 2.672, 11.95], [8.306, 10.482, 12.541], [3.278, 6.593, 15.843], [9.304, 6.249, 5.328], [7.235, 2.443, 5.746], [7.643, 9.903, 6.147], [7.726, 0.898, 5.456], [8.793, 3.625, 9.592], [3.901, 8.89, 10.136], [0.268, 4.088, 5.411], [0.856, 7.983, 5.513], [8.391, 4.854, 22.876], [4.608, 10.402, 17.426], [1.847, 3.101, 22.5], [7.108, 8.26, 18.614], [8.389, 1.354, 22.872], [0.376, 10.102, 21.114], [9.762, 8.351, 21.401], [4.279, 1.374, 19.313], [9.389, 4.725, 19.291], [0.374, 3.103, 21.113], [0.388, 8.441, 17.394], [4.581, 1.97, 14.05], [1.875, 5.035, 18.683], [3.098, 10.109, 20.917], [1.772, 8.418, 18.928], [1.848, 10.102, 22.502], [1.848, 6.6, 22.496], [7.098, 6.601, 22.504], [8.043, 6.637, 16.675], [2.793, 3.168, 18.786], [4.514, 8.354, 21.398], [0.915, 5.078, 16.761], [3.142, 8.354, 22.868], [8.122, 9.972, 18.82], [8.467, 6.558, 18.725], [9.55, 8.352, 19.248], [7.094, 3.101, 22.5], [0.286, 8.351, 15.194], [8.148, 3.145, 18.819], [10.273, 7.046, 13.73], [0.699, 1.353, 22.928], [8.178, 7.217, 13.924], [3.142, 4.851, 22.866], [9.762, 1.352, 21.401], [0.325, 1.343, 17.528], [5.951, 8.355, 22.928], [5.624, 3.101, 21.11], [4.386, 6.511, 17.134], [9.545, 10.043, 17.4], [1.791, 1.343, 19.0], [2.971, 10.143, 18.737], [3.1, 6.603, 20.912], [1.326, 3.11, 17.208], [5.626, 6.603, 21.114], [4.509, 1.351, 21.4], [0.701, 4.854, 22.926], [7.01, 4.95, 18.534], [8.35, 10.102, 20.917], [7.097, 10.102, 22.5], [9.76, 4.852, 21.401], [8.392, 8.352, 22.874], [5.462, 4.575, 17.344], [0.701, 8.349, 22.927], [3.036, 6.718, 18.83], [8.278, 1.362, 15.904], [2.761, 5.072, 15.546], [9.482, 1.405, 19.234], [4.321, 4.86, 19.193], [6.64, 2.751, 17.235], [8.348, 6.602, 20.918], [0.376, 6.601, 21.106], [5.95, 4.852, 22.925], [4.289, 8.393, 19.19], [9.17, 2.716, 17.104], [4.513, 4.852, 21.396], [5.948, 1.351, 22.927], [3.095, 3.097, 20.913], [3.14, 1.353, 22.876], [1.642, 10.188, 17.022], [8.346, 3.105, 20.916], [7.058, 0.228, 17.101], [5.628, 10.103, 21.108], [1.24, 3.647, 11.163], [2.02, 7.004, 16.872], [7.197, 8.964, 13.02], [6.782, 1.315, 19.245], [6.141, 8.038, 15.634], [10.219, 6.506, 17.612], [10.196, 1.012, 15.469], [7.1, 6.728, 15.322], [5.584, 1.373, 17.956], [7.174, 1.987, 14.472], [3.527, 7.619, 14.714], [6.127, 5.273, 15.528], [1.065, 10.214, 14.809], [4.269, 2.888, 17.417], [5.534, 8.55, 17.49], [0.175, 5.332, 14.913], [1.437, 1.787, 10.911], [4.275, 9.065, 13.726], [1.699, 4.435, 13.822]]}, "structure_after_r2SCAN": {"cell_angstrom": [10.5, 10.5, 28.0], "elements": "O O O Si O O Si Si O O O O O O Si O O Si Si O O O Si O O Si Si Si Si O O O Si Si O O O O O O O O O Si O Si O O O O O O Si Si Si O Si O Si O Si O O Si O Si Si O O O O O O O Hf O O O Hf O O O Hf O O O O Hf Hf Hf O Hf Hf Hf O Hf Hf O Hf O Hf Hf O O O Hf Hf O O O O O Hf O O O Hf O O O Hf Hf O Hf O Hf Hf O O O O O O O O O Hf O O O O O O O O O Mg O O O O V V O O O Mg O Mg O Mg Mg Mg", "tags": "0010101110110011100001100000111101010111100011001100110001111111000011002121222112111212221121211121112122122111121222122221211111122211222212121111111111111111111", "positions_angstrom": [[1.993, 1.491, 8.666], [4.124, 2.274, 7.269], [2.967, -0.292, 13.476], [9.264, 4.665, 5.745], [9.098, 9.144, 10.086], [5.684, 2.677, 5.238], [5.015, 9.953, 9.274], [4.557, 2.289, 10.542], [8.086, 0.945, 10.097], [8.797, 4.752, 7.299], [5.666, 8.151, 12.147], [0.901, 5.734, 9.473], [2.145, 7.383, 7.729], [10.11, 0.345, 8.421], [6.023, 4.95, 10.325], [10.489, 8.443, 12.29], [3.565, 3.217, 9.597], [0.971, 0.713, 7.659], [4.201, 2.12, 5.663], [4.209, 0.537, 5.301], [8.827, 8.846, 5.754], [3.54, 1.56, 11.584], [8.686, 10.341, 9.058], [0.707, 1.694, 6.376], [6.186, 9.282, 5.734], [2.077, 8.446, 6.496], [9.853, 7.606, 6.064], [4.667, 9.713, 6.122], [3.234, 1.282, 13.232], [6.094, 10.112, 13.894], [7.338, 5.08, 11.266], [6.536, 4.616, 8.81], [0.854, 7.152, 8.694], [8.626, 4.111, 11.127], [7.365, 2.613, 7.368], [5.405, 3.596, 11.006], [4.688, 10.034, 7.71], [5.137, 1.024, 9.693], [9.761, 5.208, 11.513], [0.96, 8.29, 9.824], [1.938, 2.19, 13.357], [10.065, 7.369, 7.691], [2.804, 2.816, 5.09], [7.881, 3.848, 8.286], [6.385, 1.412, 12.012], [7.998, 1.252, 11.7], [1.689, 9.894, 7.101], [1.978, 3.761, 7.367], [1.447, 6.03, 12.248], [5.214, 6.363, 10.269], [3.549, 8.567, 5.821], [7.71, 10.076, 7.758], [6.056, 1.202, 13.623], [0.849, 5.183, 10.995], [2.926, 2.761, 8.236], [8.186, 3.61, 5.072], [1.425, 3.113, 5.982], [6.28, 8.937, 9.673], [0.078, 9.189, 10.848], [0.648, 0.135, 11.168], [5.272, 7.974, 10.617], [8.696, 2.725, 11.964], [8.495, 10.603, 12.75], [3.36, 6.251, 15.278], [9.304, 6.249, 5.328], [7.235, 2.443, 5.746], [7.643, 9.903, 6.147], [7.726, 0.898, 5.456], [8.798, 3.602, 9.586], [3.993, 8.951, 10.138], [0.268, 4.088, 5.411], [0.856, 7.983, 5.513], [8.638, 4.5, 22.274], [4.753, 10.07, 16.843], [2.094, 2.747, 21.898], [7.307, 7.952, 18.101], [8.636, 1.0, 22.27], [0.623, 9.748, 20.513], [10.009, 7.997, 20.799], [4.514, 1.042, 18.726], [9.632, 4.331, 18.645], [0.621, 2.749, 20.511], [0.569, 8.127, 16.89], [4.59, 1.811, 13.942], [2.085, 4.687, 18.115], [3.346, 9.755, 20.315], [1.991, 8.035, 18.428], [2.095, 9.748, 21.9], [2.095, 6.246, 21.894], [7.346, 6.248, 21.902], [8.149, 6.512, 16.097], [2.974, 2.814, 18.184], [4.761, 8.0, 20.796], [1.033, 4.748, 16.27], [3.389, 8.0, 22.266], [8.334, 9.666, 18.226], [8.622, 6.227, 18.144], [9.773, 8.076, 18.645], [7.342, 2.747, 21.899], [0.401, 7.978, 14.804], [8.413, 2.756, 18.199], [10.308, 6.727, 13.415], [0.946, 0.999, 22.326], [8.234, 7.066, 13.427], [3.389, 4.497, 22.264], [10.009, 0.998, 20.799], [0.543, 0.96, 16.859], [6.198, 8.002, 22.327], [5.871, 2.747, 20.508], [4.494, 6.11, 16.524], [9.642, 9.706, 16.673], [2.011, 1.014, 18.392], [3.161, 9.789, 18.168], [3.347, 6.25, 20.31], [1.421, 2.78, 16.642], [5.873, 6.25, 20.512], [4.756, 0.997, 20.799], [0.948, 4.501, 22.324], [7.253, 4.684, 17.896], [8.597, 9.748, 20.315], [7.344, 9.748, 21.898], [10.007, 4.498, 20.799], [8.639, 7.998, 22.272], [5.616, 4.245, 16.817], [0.948, 7.995, 22.325], [3.232, 6.389, 18.251], [8.573, 0.686, 15.116], [2.803, 4.754, 14.939], [9.728, 1.031, 18.635], [4.558, 4.521, 18.62], [6.732, 2.488, 16.967], [8.595, 6.248, 20.316], [0.623, 6.247, 20.505], [6.197, 4.498, 22.323], [4.519, 8.028, 18.592], [9.239, 2.089, 16.436], [4.76, 4.498, 20.794], [6.195, 0.997, 22.325], [3.342, 2.744, 20.311], [3.388, 1.0, 22.274], [1.808, 9.786, 16.586], [8.593, 2.752, 20.314], [7.209, -0.096, 16.553], [5.875, 9.749, 20.506], [1.344, 3.696, 11.228], [2.144, 6.655, 16.35], [7.346, 8.888, 12.824], [7.01, 0.876, 18.743], [6.124, 7.786, 15.066], [10.335, 6.178, 17.05], [10.547, 0.589, 14.801], [7.16, 6.493, 14.784], [5.826, 1.001, 17.438], [7.234, 1.948, 14.412], [3.565, 7.307, 14.169], [6.326, 4.992, 14.973], [0.992, 9.695, 13.744], [4.366, 2.59, 16.774], [5.753, 8.294, 16.976], [0.186, 4.973, 14.435], [1.477, 1.809, 11.239], [4.53, 8.866, 13.682], [1.738, 4.131, 13.314]]}, "run_times": ["melt and quench of 2 cells with the learned potential PET-MAD, 64 runs (163 atoms): 3,228 to 6,364 s each on 4 vCPUs (AMD EPYC, Intel Xeon).", "r²SCAN relaxation, 128 runs (163 atoms): 107 to 753 s each on 16 vCPUs (AMD EPYC, Intel Xeon).", "HSE06 single point, 4 runs (163 atoms): 547 to 902 s each on 16 vCPUs (AMD EPYC, Intel Xeon)."]}